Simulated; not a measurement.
{"formula": "Rb3NpO4", "space_group": "P2/c", "property": "band gap", "method": {"name": "HSE06, without phonons or spin–orbit coupling", "program": "dft", "known_error": "We have no test on such magnets, and in our tests on four magnetic dioxides of actinides HSE06 missed the measured gap by 0.3 eV on average."}, "notes": ["Spin–orbit coupling, which is left out, splits a partly filled f shell, and may change this gap markedly.", "The remaining notes are on the crystal's structure and ground state.", "A partly filled 5f shell has several states in r²SCAN, and a calculation can end in one that is up to 0.1 eV per atom above the lowest, with another gap and another ranking of the magnetic orders.", "The ground state's moments on neptunium are the spins alone, without the orbital moments that spin–orbit coupling brings. The real moments on neptunium, and their order, may be quite different, or they may vanish.", "r²SCAN puts the filled 5f levels of neptunium too high and the empty ones too low, so the real gap may be much wider than r²SCAN's, as it was by 1.5 to 2 eV in our tests of three dioxides.", "r²SCAN can choose the wrong magnetic order, or give one to a crystal that really has none."], "caution": "The crystal's structure or ground state is in some doubt; see the notes after the results.", "values": {"band_gap_eV": 3.03, "gap_type": "direct", "valence_top_at": "Γ", "conduction_bottom_at": "Γ", "least_direct_gap_eV": 3.03, "band_gap_with_spin_orbit_eV": null}, "structure": {"cell": {"a": 6.869, "b": 7.744, "c": 6.37, "beta": 108.97}, "sites": [["Rb", "2e", 0, 0.1168, 0.25], ["Rb", "2e", 0, 0.6387, 0.25], ["Rb", "2f", 0.5, 0.388, 0.25], ["Np", "2f", 0.5, 0.8926, 0.25], ["O", "4g", 0.3018, 0.2936, 0.5742], ["O", "4g", 0.3268, 0.084, 0.017]], "relaxed_in": "r²SCAN", "starting_structure": "a calculated one from the Alexandria database"}, "ground_state": {"method": "r²SCAN", "program": "dft", "energy_above_hull_meV_per_atom": 0, "band_gap_eV": 1.17, "band_gap_with_spin_orbit_eV": 1.08, "magnetic_order": "ferromagnetic", "kind_of_order_is_decided_in_this_method": false}, "notes_on_the_results": {"notes": ["Both edges belong to the majority spin.", "HSE06 with spin–orbit coupling isn't set up here for magnets. The change that the coupling makes in r²SCAN would leave a gap of 2.94 eV, but what it does to this partly filled shell there needn't hold in HSE06.", "The remaining notes are on the crystal's structure and ground state.", "The magnetic order is undecided, since the lowest states are too close to rank with confidence."]}, "run_times": {"this_property": ["HSE06 single point with band energies, with its SCF unconverged, 2 runs (16 atoms, 24 k-points, bands at 8 k-points, spin-polarised): 2.1 to 3.1 min each on 16 vCPUs (Intel Xeon).", "PBEsol+U single point, 2 runs (16 atoms, 8 k-points, spin-polarised): 22 to 25 s each on 4 vCPUs (Intel Xeon).", "PBEsol+U search for the lowest filling of the orbitals (16 atoms, 8 k-points, spin-polarised, light settings): 33 s on 4 vCPUs (AMD EPYC).", "HSE06 single point with band energies (16 atoms, 24 k-points, bands at 8 k-points, spin-polarised): 5.3 min on 16 vCPUs (Intel Xeon).", "Together these used 2.9 vCPU-hours."]}}